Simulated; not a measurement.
{"subject": "Segregation of Si in place of Ta to the (11-21) twin boundary of TaN (WC type)", "series": ["Guests in place of Ta at the (11-21) twin boundary of TaN (WC type), in which the guest changes", "Si in place of Ta at the grain boundaries of TaN (WC type), in which the boundary changes"], "method": "Plane-wave PAW r²SCAN, at a cutoff of 510 eV, with no spin–orbit coupling, zero-point energy or entropy. The periodic cell has 176 sites and one guest for every 0.66 nm² of the boundary, 8.2 Å from its images. Its size is fixed, and its second boundary, whose atoms are held, is 14.7 Å away. The learned potential PET-MAD proposed forms at the boundary from 30 starts. r²SCAN relaxed 3 of those forms, mostly the likeliest to be lowest. The perfect crystal, in a cell of 128 sites, was searched likewise. Throughout, the perfect crystal included, the guest replaces one Ta atom. It may prefer another sort of site, which isn't compared here. A guest beside a vacancy wasn't tried, and a large one may lie lower there. Relaxations ran to 0.015 eV/Å, looser than the program's default, on 6 k-points with a Gaussian smearing of 0.25 eV. Each energy is a single point on 31 k-points, at a smearing of 0.15 eV, with a search for lower electronic states, extrapolated to no smearing. In those the program solves a few k-points and interpolates to the rest, which isn't its default, and the search's trials take a coarser mesh. The other cells' meshes are about as dense. The other methods are such single points on r²SCAN's lowest structures, scaled to their own volume of TaN: PBEsol (480 eV, lengths × 0.9954) and RPBE (480 eV, lengths × 1.0098). Neighbours are an element's atoms up to 1.25 times as far as its nearest. A segregation energy is a form's energy less that of the guest's lowest form in the perfect crystal, so a negative one means that the boundary binds it. Whether the guest would dissolve or precipitate isn't tested.", "known_errors": "In our tests on 6 cases in conducting compounds, twice the area moved the lowest segregation energy by 0.03 eV on average (3% of the mean size, and at most 0.05 eV), and the change in the work of separation by 0.02 eV on average (2% of the mean size, and at most 0.03 eV). Harder searches on other potentials found a form over 0.05 eV lower, in the bulk or at the boundary, in 1 of 20 random cases, and on the faces in 1 of 20. The wider cells were of NiAl, RuAl and TiN, the searches were in those, ZrN and TaN, and neither had a silicide or an antisite.", "lab_check": "Too few measurements could be compared to pass or fail our segregation energies in conducting compounds. Against the only one, a loosely measured free energy in NiAl, r²SCAN bound the guest too strongly, by 438% of the measured size.", "clean_boundary": {"method": "r²SCAN", "crystal": "WC type", "disorientation_deg": 78.97, "energy_J_m2": 2.446, "excess_volume_A": 0.28, "work_of_separation_J_m2": 4.79, "roomiest_hole_radius_A": 1.85, "roomiest_hole_radius_in_the_bulk_A": 1.84, "repeat_in_coincidence_cells": 1, "found_by": "A search of 649 trials on interatomic potentials, ranked by the learned PET-MAD, varied the grains' slide, the boundary's number of atoms and its repeat, at the crystal's composition. r²SCAN relaxed the lowest candidates, and this is the lowest of those that ended soundly, or the simplest that ties with it."}, "in_the_perfect_crystal": [{"form": "in place of Ta", "r²SCAN": {"site_without_the_guest": {"neighbours": "6 N at a mean 2.23 Å and 8 Ta at a mean 2.92 Å", "Voronoi_volume_A3": 10.8}, "guest_off_that_site_A": 0.35, "guest_to_neighbours_A": {"N": [2.04, 2.04, 2.04], "Ta": [2.6, 2.91, 2.91, 2.91, 2.91, 2.91, 2.91, 3.19]}, "guest_Voronoi_volume_A3": 11.2, "largest_move_of_the_host_A": 0.12, "guest_Bader_charge_e": 1.27}}], "at_the_boundary": [{"form": "in place of Ta, 0.8 Å from the plane (the roomiest site)", "such_places_per_nm2": 12.15, "r²SCAN": {"site_without_the_guest": {"neighbours": "5 N at a mean 2.23 Å and 7 Ta at a mean 2.96 Å", "Voronoi_volume_A3": 11.6}, "guest_off_that_site_A": 0.67, "guest_to_neighbours_A": {"N": [1.8, 1.83]}, "guest_Voronoi_volume_A3": 12.1, "largest_move_of_the_host_A": 0.22, "guest_Bader_charge_e": 1.16, "segregation_energy_eV": -2.87}}, {"form": "in place of Ta, 3.4 Å from the plane (the tightest site)", "such_places_per_nm2": 12.15, "r²SCAN": {"site_without_the_guest": {"neighbours": "6 N at a mean 2.22 Å and 8 Ta at a mean 2.92 Å", "Voronoi_volume_A3": 10.6}, "guest_off_that_site_A": 0.42, "guest_to_neighbours_A": {"N": [1.89, 1.94, 2.04], "Ta": [2.57, 2.87, 2.87, 2.87, 2.91, 2.92, 2.98]}, "guest_Voronoi_volume_A3": 10.8, "largest_move_of_the_host_A": 0.12, "guest_Bader_charge_e": 1.56, "segregation_energy_eV": -0.04}}], "lowest_form": {"segregation_energy_eV": {"r²SCAN": -2.87, "PBEsol": -2.55, "RPBE": -2.57}, "agreement": "The methods agree on the sign. In r²SCAN, PBEsol and RPBE the boundary binds the guest. They span 0.32 eV, or 11% of the largest."}, "cohesion": {"method": "The cell is parted at a weak cut, though not the weakest, by 13 Å of vacuum, with a dipole correction, and relaxed. The change in the work of separation is the guest's energy on the faces less that in its lowest form at the boundary (Rice and Wang's measure), so a positive one strengthens it and a negative one embrittles it. This is ideal brittle parting, with no plasticity, and it matters only as far as the guest gathers there. r²SCAN relaxed 2 of the potential's forms on the faces.", "lab_check": "Too few measurements could be compared to pass or fail our changes to cohesion in conducting compounds. r²SCAN had the right sign for 0 of 2 guests that mechanical tests find to strengthen NiAl's boundaries, or for 2 of 2 with the guest left where the cut finds it. No other compound was checked.", "doubts": ["Some of these results are doubtful; see the notes after them."], "with_the_guest_in_its_lowest_form_on_or_just_under_either_face": {"form": "0.6 Å beyond the outermost plane of a face that ends in Ta, with one Ta site left empty 1.8 Å away", "r²SCAN": {"site_without_the_guest": {"neighbours": "3 N at a mean 2.16 Å and 4 Ta at a mean 2.85 Å"}, "guest_off_that_site_A": 1.83, "guest_to_neighbours_A": {"N": [1.85]}, "largest_move_of_the_host_A": 0.12, "guest_Bader_charge_e": 0.18, "change_in_work_function_eV": 0.44, "segregation_energy_eV": -5.5}, "change_in_work_of_separation_eV_per_guest": {"r²SCAN": -2.64, "PBEsol": -2.4, "RPBE": -2.46}, "at_this_coverage": {"r²SCAN": {"J_m2": -0.64, "percent_of_the_clean_work": -13.4}}, "agreement": "The methods agree on the sign. In r²SCAN, PBEsol and RPBE it lowers the work of this parting, which may not be the easiest. They span 0.24 eV, or 9% of the largest."}, "with_the_guest_left_where_that_cut_finds_it": "the same form", "notes_on_the_results": {"doubts": ["In r²SCAN, on the faces, the cell without the guest is magnetic, which may be an artefact."]}}, "structure": {"about": "The lowest form at the boundary, relaxed in r²SCAN, in Å, from the guest outwards. The boundary is normal to z.", "cell": [[5.086, 6.474, 0.0], [-5.086, 6.474, 0.0], [0.0, 0.0, 29.35]], "atoms": "Si 0.00 0.00 0.00; N 0.87 -1.40 -0.73; N -1.51 -0.68 0.80; N 0.90 1.29 -2.06; Ta 2.02 0.75 1.54; Ta 0.03 -0.69 -2.61; Ta -2.47 0.00 -1.26; N -1.75 2.02 -0.74; N 1.17 -1.20 2.30; Ta 2.54 -0.02 -1.29; Ta -0.50 0.06 2.86; Ta -0.44 -2.60 1.64; N 1.14 2.75 0.94; N -1.67 -1.97 -1.97; Ta 0.00 3.14 -1.26; N -1.35 2.06 2.33; Ta -2.97 0.69 1.62; Ta 0.01 -3.30 -1.30; Ta 2.52 -2.66 -0.04; Ta -2.57 -2.61 -0.04; N 3.56 -0.59 0.79; N -1.67 0.59 -3.27; N 1.17 1.33 3.52; N 3.38 1.94 -0.72; N 1.02 -3.87 0.81; N -1.34 -1.91 3.55; Ta -0.42 3.94 1.62; N 0.86 -2.64 -3.28; Ta 0.03 1.88 -3.93; N 3.41 -1.98 -1.96; Ta -2.53 2.54 -2.62; Ta 2.56 2.53 -2.63; N 0.87 -0.07 -4.59; Ta 2.02 -0.62 4.17; N -3.89 -1.17 2.34; Ta 2.05 -3.20 2.88; N 3.41 0.58 -3.28; Ta 2.05 3.29 2.88; Ta -2.52 -1.36 -3.92; Ta 2.57 -1.36 -3.92; Ta -0.52 2.60 4.21; N -1.34 0.65 4.85; N 0.87 3.83 -3.27; N -1.35 -4.44 2.33; Ta -3.06 -0.63 4.21; N 0.88 5.21 -0.72; Ta 4.57 0.05 2.86; N -3.89 1.32 3.54; Ta 0.02 -2.02 -5.23; N 1.19 -2.58 4.86; N 0.86 -5.23 -1.96; Ta -0.51 -1.30 5.51; Ta -0.51 -3.88 4.21; N -1.68 3.17 -4.59; Ta -0.04 -5.86 -0.05; N -1.67 -3.30 -4.59; N -1.35 4.57 3.53; Ta -2.52 1.21 -5.24; Ta 2.57 1.21 -5.24; Ta 0.02 -4.60 -3.93; N 3.73 0.65 4.85; N -1.68 -0.74 -5.89; Ta 2.03 1.94 5.51; N -4.22 -0.07 -4.58; N 1.19 -0.01 6.16; Ta 0.03 5.76 -2.60; N 1.19 3.90 4.87; N 0.87 2.50 -5.90; Ta 0.02 0.55 -6.55; Ta -3.05 1.94 5.51; N 3.41 -0.74 -5.89; Ta 0.02 4.45 -5.23; Ta -0.51 1.27 6.82; N -1.36 3.23 6.17; N -1.35 -3.25 6.17; N 0.87 -3.97 -5.89; N -3.90 -0.01 6.17; Ta 2.04 -1.97 6.81; N 0.86 -1.40 -7.20; Ta -2.52 -2.68 -6.54; Ta 2.56 -2.68 -6.54; Ta -0.51 5.18 5.51; N -1.68 1.84 -7.20; N -1.35 -0.69 7.47; Ta -3.05 -1.97 6.82; N 1.19 2.55 7.47; N 3.41 1.84 -7.20; Ta -2.53 -0.11 -7.85; Ta 2.56 -0.11 -7.85; N 3.73 -0.69 7.47; Ta 2.04 0.60 8.13; Ta 0.02 3.13 -7.85; N 1.19 -3.92 7.47; Ta 0.02 -3.35 -7.85; Ta -0.50 -2.64 8.13; Ta -0.51 -5.21 6.82; N 0.86 1.17 -8.51; Ta -3.05 0.60 8.13; Ta 0.02 -5.92 -6.54; N 0.87 5.08 -7.20; N -1.68 -2.06 -8.51; N 1.19 -1.36 8.78; Ta -0.51 3.83 8.13; N -1.35 1.88 8.78; Ta 0.01 -0.77 -9.16; N 3.41 -2.06 -8.51; Ta -0.50 -0.08 9.44; N -3.89 -1.36 8.78; Ta -2.53 2.46 -9.16; Ta 2.56 2.46 -9.16; N -1.69 0.51 -9.82; N -1.35 -4.59 8.78; N 0.86 -5.30 -8.51; Ta 2.04 3.16 9.44; Ta 2.04 -3.31 9.44; N 0.86 -2.72 -9.82; N 1.20 1.20 10.09; N -1.35 -2.03 10.09; N 3.40 0.51 -9.82; Ta 4.58 -0.08 9.44; N 0.86 3.75 -9.82; Ta 0.01 1.81 -10.47; Ta 0.01 5.70 -9.16; Ta -2.53 -1.43 -10.47; Ta 2.56 -1.43 -10.47; N -3.89 1.20 10.09; Ta 2.04 -0.75 10.75; Ta -0.50 2.49 10.75; N -1.35 4.44 10.09; N 0.85 -0.15 -11.14; Ta -3.04 -0.75 10.75; Ta 0.01 -4.67 -10.47; Ta -0.50 -3.98 10.75; N -1.34 0.53 11.40; N -1.70 3.09 -11.14; N -1.70 -3.39 -11.14; N 1.20 -2.70 11.40; N -4.24 -0.15 -11.14; Ta 0.00 -2.10 -11.81; N 3.75 0.53 11.40; N 1.20 3.77 11.40; Ta -2.54 1.13 -11.81; Ta 2.54 1.13 -11.81; Ta -0.50 -1.41 12.05; Ta 2.05 1.83 12.05; N -1.70 -0.86 -12.36; Ta -3.04 1.83 12.05; Ta 0.00 4.37 -11.81; N 0.84 2.38 -12.36; N 1.21 -0.14 12.72; N 3.39 -0.86 -12.36; N 0.84 -4.10 -12.36; Ta -0.05 0.48 -13.05; Ta -0.50 5.06 12.05; N -1.33 3.10 12.72; N -1.33 -3.37 12.72; N -3.88 -0.14 12.72; Ta -0.49 1.14 13.39; Ta 2.49 -2.76 -13.05; Ta -2.59 -2.76 -13.05; Ta 2.06 -2.10 13.39; Ta -3.03 -2.10 13.39; N 1.03 -1.48 -13.88; N -1.33 -0.86 13.94; N -1.51 1.75 -13.88; N 1.22 2.38 13.94; Ta -0.05 -5.99 -13.05; Ta -0.49 -5.33 13.39; N 3.57 1.75 -13.88; N 3.76 -0.86 13.94; N 1.21 -4.10 13.94; N 1.03 4.99 -13.88; Ta 2.11 0.48 14.63; Ta -0.43 -2.76 14.63; Ta -2.98 0.48 14.63; Ta -0.43 3.72 14.63"}, "run_times": ["relaxations with the learned potential PET-MAD, which propose the guest's sites, 3 runs (128 to 176 atoms): 59 to 325 s each on 16 vCPUs (AMD EPYC, Intel Xeon).", "r²SCAN relaxation, 3 runs (128 atoms): 194 to 588 s each on 8 vCPUs (AMD EPYC, Intel Xeon).", "r²SCAN single point, with a search for lower electronic states, in the DFT code, 3 runs (128 to 176 atoms): 44 to 211 s each on one H200.", "r²SCAN single point, with a search for lower electronic states, in the DFT code (128 atoms): 816 s on 16 vCPUs (AMD EPYC 9755).", "PBEsol stresses of the perfect crystal, for its lattice, in the DFT code (2 atoms): 7 s on 16 vCPUs (AMD EPYC).", "PBEsol single point, with a search for lower electronic states, in the DFT code, 2 runs (128 to 176 atoms): 318 to 1,681 s each on 16 vCPUs (AMD EPYC, Intel Xeon).", "PBEsol single point, with a search for lower electronic states, in the DFT code, 3 runs (128 to 176 atoms): 30 to 56 s each on one H200.", "RPBE stresses of the perfect crystal, for its lattice, in the DFT code (2 atoms): 10 s on 16 vCPUs (AMD EPYC).", "RPBE single point, with a search for lower electronic states, in the DFT code, 2 runs (128 to 176 atoms): 279 to 1,088 s each on 16 vCPUs (AMD EPYC, Intel Xeon).", "RPBE single point, with a search for lower electronic states, in the DFT code, 2 runs (128 to 176 atoms): 25 to 75 s each on one H200.", "r²SCAN relaxation, in which at least one calculation stopped for want of memory, 5 runs: 189 to 549 s each on 8 vCPUs (AMD EPYC, AMD EPYC 9755, Intel Xeon).", "r²SCAN relaxation, 4 runs (176 atoms): 242 to 896 s each on 16 vCPUs (AMD EPYC, AMD EPYC 9755, Intel Xeon 6975P-C).", "r²SCAN relaxation, 4 runs (176 atoms): 18 to 144 s each on one H100.", "r²SCAN single point, with a search for lower electronic states, in the DFT code, 3 runs (176 atoms): 67 to 382 s each on one H100.", "RPBE single point, with a search for lower electronic states, in the DFT code, 2 runs (176 atoms): 33 to 91 s each on one H100.", "r²SCAN relaxation (176 atoms): 93 s on one H200.", "r²SCAN relaxation, in which at least one calculation stopped for want of memory, 2 runs: 696 to 960 s each on 16 vCPUs (AMD EPYC).", "PBEsol single point, with a search for lower electronic states, in the DFT code (176 atoms): 83 s on one H100."]}